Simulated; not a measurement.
{"formula": "PrEr3S6", "space_group": "P2_1/m", "property": "lattice thermal conductivity", "of": {"temperature_K": 600}, "method": {"name": "the phonons' Boltzmann equation with three-phonon, four-phonon and isotope scattering, and wave-like tunnelling between branches, on forces from r²SCAN", "program": "Our DFT code, phono3py 4.13 and FourPhonon 1.3, with our own scripts for the force constants", "known_error": "In our test of r²SCAN near 300 K on 44 crystals that are bonded in three dimensions, it lay typically 13% above single crystals' measured values and 50% above polycrystals', and one in ten was off by a factor of 2."}, "notes": ["The crystal is taken as perfectly ordered, and any mixing of its elements on one kind of site, as in a solid solution, would usually lower the conductivity, and greatly if their masses differ widely.", "The conductivity is a mean over directions, for the perfect lattice as it is at 0 K, whether or not that survives to this temperature.", "The force constants were fitted to the forces in 70 randomly displaced supercells, with Born charges found by perturbation theory in our DFT code with r²SCAN.", "The strongest bonds set the cubic forces' share, which says little of a loosely held atom.", "The carriers' medians are weighted by the heat that each mode carries, and that of the free path needn't be the product of the other two. These medians follow whichever modes still carry the heat, so more scattering can raise them.", "Branches are counted from the lowest at each wavevector.", "The phonons' mesh has 325 wavevectors, and a listed mode's share of the heat is that of all its equivalent wavevectors together. The modes nearest Γ also stand for the longer waves that the mesh misses, so their shares, and those of the lowest frequencies, depend on the mesh.", "Tunnelling between branches is in the conductivity, and is left out of the shares of the heat and of the medians.", "An element's sites are numbered in the order in which the structure lists them.", "Wavevectors q are in the reciprocal axes of the conventional cell.", "Our tests of these vibrations against measurement had no crystal with a partly filled 4f shell in the core.", "The remaining notes are on the crystal's structure and ground state.", "Pr and Er are calculated as trivalent, with their 4f electrons held in the core, so those moments and levels are left out. Their PAW files are pslibrary's, regenerated with an added f projector that was set by agreement with VASP.", "The gap in r²SCAN is typically 20 to 30% too narrow, by our tests."], "structure": {"cell": {"a": 11.01, "b": 3.964, "c": 11.282, "beta": 108.86}, "sites": [["Pr", "2e", 0.0501, 0.25, 0.1959], ["Er", "2e", 0.1616, 0.25, 0.5874], ["Er", "2e", 0.4428, 0.25, 0.3331], ["Er", "2e", 0.6795, 0.25, 0.0017], ["S", "2e", 0.1202, 0.25, 0.9637], ["S", "2e", 0.3938, 0.25, 0.5575], ["S", "2e", 0.4778, 0.25, 0.1115], ["S", "2e", 0.7321, 0.25, 0.7711], ["S", "2e", 0.8017, 0.25, 0.2514], ["S", "2e", 0.9181, 0.25, 0.5922]], "relaxed_in": "r²SCAN", "starting_structure": "a calculated one from the Materials Project"}, "values": {"conductivity_W_per_m_K": 1.8, "conductivity_by_axis_W_per_m_K": {"a": 1.4, "b": 2.2, "c": 1.8}, "principal_conductivities_W_per_m_K": [1.4, 1.9, 2.2], "isotopically_pure_conductivity_W_per_m_K": 1.8, "conductivity_in_100_nm_grains_W_per_m_K": 1.4, "conductivity_by_axis_within_one_100_nm_grain_W_per_m_K": {"a": 1.1, "b": 1.9, "c": 1.4}, "frequency_below_which_heat_is_carried_in_100_nm_grains_cm-1": {"50%": 54, "90%": 111}, "percent_of_heat_by_the_lowest_three_branches_in_100_nm_grains": 51, "lattice_thermal_diffusivity_mm2_per_s": 1.1, "isochoric_heat_capacity_MJ_per_m3_K": 1.74, "heat_carriers": {"median_free_path_nm": 18, "median_speed_km_per_s": 2.2, "median_lifetime_ps": 8.5, "percent_of_heat_capacity_that_carries_half_the_heat": 0.82}, "frequency_below_which_heat_is_carried_cm-1": {"50%": 44, "90%": 104}, "percent_of_heat_by_frequency_cm-1": {"0 to 20": 9, "20 to 40": 36, "40 to 60": 22, "60 to 80": 13, "80 to 100": 9, "100 to 120": 5, "120 to 140": 2, "over 140": 4}, "percent_of_heat_by_branch": {"1": 17, "2": 21, "3": 23, "4": 4, "5": 2, "6": 3, "7 to 60": 29}, "modes_that_carry_the_most_heat": [{"branch": 3, "at": "q = (0, 0, 1/5)", "equivalent_wavevectors": 2, "frequency_cm-1": 31, "speed_km_per_s": 4.9, "lifetime_ps": 32, "percent_of_heat": 4.7}, {"branch": 3, "at": "q = (0, 1/13, 0)", "equivalent_wavevectors": 2, "frequency_cm-1": 31, "speed_km_per_s": 4.6, "lifetime_ps": 24, "percent_of_heat": 3.4}, {"branch": 3, "at": "q = (1/5, 0, 0)", "equivalent_wavevectors": 2, "frequency_cm-1": 30, "speed_km_per_s": 4.5, "lifetime_ps": 22, "percent_of_heat": 2.8}, {"branch": 3, "at": "q = (0, 1/13, 1/5)", "equivalent_wavevectors": 4, "frequency_cm-1": 42, "speed_km_per_s": 4.4, "lifetime_ps": 12, "percent_of_heat": 2.6}, {"branch": 2, "at": "q = (0, 1/13, 1/5)", "equivalent_wavevectors": 4, "frequency_cm-1": 24, "speed_km_per_s": 2.6, "lifetime_ps": 27, "percent_of_heat": 2.0}, {"branch": 3, "at": "q = (1/5, 1/13, 0)", "equivalent_wavevectors": 4, "frequency_cm-1": 39, "speed_km_per_s": 4.1, "lifetime_ps": 11, "percent_of_heat": 2.0}, {"branch": 3, "at": "q = (1/5, 1/13, −1/5)", "equivalent_wavevectors": 4, "frequency_cm-1": 44, "speed_km_per_s": 4.2, "lifetime_ps": 10, "percent_of_heat": 1.9}, {"branch": 1, "at": "q = (0, 0, 1/5)", "equivalent_wavevectors": 2, "frequency_cm-1": 16, "speed_km_per_s": 2.5, "lifetime_ps": 50, "percent_of_heat": 1.9}], "heat_capacity_weighted_anharmonic_linewidth_percent_of_frequency": 3.6, "cubic_forces_at_classical_thermal_displacements_percent_of_harmonic": 24, "four_phonon_percent_of_heat_carrying_phonons_scattering": 8, "tunnelling_percent_of_conductivity": 14}, "ground_state": {"method": "r²SCAN", "program": "our DFT code", "energy_above_hull_meV_per_atom": 0, "magnetic_order_without_4f_moments": "none"}, "notes_on_the_results": {"notes": ["The direction of the lowest principal value lies along a.", "The conductivity would be 8% higher without four-phonon scattering, and 1% lower in the relaxation-time approximation.", "Our own correction for the longest sound waves, which phono3py's mesh samples poorly, gives 13% of the conductivity.", "The grains' walls are taken to scatter every phonon. The conductivity in grains includes 0.26 W/(m K) of tunnelling, which was calculated again with the walls' scattering added to the modes' widths. The values by axis within one grain include tunnelling.", "Tunnelling isn't calculated again for the mean values without four-phonon scattering and with one isotope of each element, but is held at 0.26 W/(m K).", "By the fitted force constants, the lowest optical mode at Γ is 44 cm⁻¹, moving the atoms mostly along b, with 80% of its kinetic energy on Er (44% on Er1 and 23% on Er3) and 18% on S; and the lowest mode of the waves that double the cell, at q = (1/2, 0, 0), is 29 cm⁻¹, moving the atoms mostly along b, with 57% of its kinetic energy on Er (51% on Er1), 21% on Pr and 21% on S. Under 40 cm⁻¹ the fit can be off by tens of cm⁻¹, and can hide a weak instability. A mode can be low because its atoms are heavy, so these shares needn't show which atom is held most loosely.", "The 4f levels of Er and Pr, which scatter phonons and hold heat in a real crystal, are left out.", "A separate calculation of its harmonic spectrum, by frozen waves, found no imaginary mode at its own wavevectors."]}, "run_times": {"this_property": ["Drawing of randomly displaced supercells: 2 s on 4 vCPUs (AMD EPYC).", "Our DFT code, r²SCAN single point, 74 runs: from 12 s (60 atoms, 5 k-points) to 66 s (100 atoms, 12 k-points) on 16 vCPUs, summing to 32 min.", "Our DFT code, r²SCAN DFPT permittivity and Born charges with their ground state (20 atoms, 48 k-points, 336-point k-mesh for the field's response in a reduced basis): 8.2 min on 16 vCPUs (AMD EPYC).", "phono3py and FourPhonon, phonon Boltzmann transport with three-phonon scattering and randomly sampled four-phonon processes, after a fit of force constants to given forces (20 atoms, 325 three-phonon q-points): 7.1 min on 16 vCPUs (AMD EPYC).", "Together these used 13 vCPU-hours."]}}